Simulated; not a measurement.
{"formula": "La2InGa3", "space_group": "Fmmm", "property": "orbital make-up of the electronic states", "method": {"name": "r²SCAN, with Löwdin's projections of the states", "program": "our DFT code", "known_error": "In our tests on 61 crystals, our DFT code and VASP agreed within 0.05 eV on a centre and 1 point on a share nine times in ten, but another choice of orbitals often changes a share by 10 to 60% of itself, and typically moves a centre by 0.1 eV, or by 0.3 for an early metal's d and 0.7 for a metal's p."}, "notes": ["Our DFT code projects the states on free atoms' orbitals, made orthogonal by Löwdin's method, and our own script averages over energy, so counts and shares are approximate.", "A shell's centre is the mean energy of the middle 80% of its filled states, over all its element's atoms, and its marks are the means around their 10% and 90% points. Its count includes its share of the bonds, so a formally empty shell has one too.", "Energies are from the Fermi level, and states are counted down to −12 eV, or −17 for La 5d, In 5s, In 5p, Ga 4s and Ga 4p. A shell may have gaps between its marks, so its centre is a mean and needn't be a level. Weight in a distant band can pull a mark far out, and the centre too.", "Densities of states are of both spins, and are converged to about 5%, except beside narrow peaks and in dips. Those at the Fermi level are averaged over about 0.1 eV, so beside a steep edge they take in its tail.", "The rest of the states lies in shells that aren't named, such as most elements' outer s, or in no orbital, as between the atoms. Most metals' empty p shells aren't projected on, so their neighbours' counts and shares take in part of that weight.", "The d shell of La is wide enough to take in part of the neighbours' states, so its weight in the filled states and at the Fermi level can be too high.", "The f shell of La is empty in the free atom, so its count is mixed in from other states, and its weight in the filled states and at the Fermi level depends much on the projection.", "These states are calculated without spin–orbit coupling, which would split In 5p."], "values": {"filled_shells": {"La 5d": {"electrons_per_atom": 2.0, "centre_eV": -1.67, "lower_mark_eV": -6.4, "upper_mark_eV": -0.2}, "La 4f": {"electrons_per_atom": 0.1, "centre_eV": -1.39, "lower_mark_eV": -4.6, "upper_mark_eV": -0.2}, "In 5s": {"electrons_per_atom": 1.0, "centre_eV": -6.06, "lower_mark_eV": -8.2, "upper_mark_eV": -3.1}, "In 5p": {"electrons_per_atom": 2.1, "centre_eV": -2.16, "lower_mark_eV": -6.5, "upper_mark_eV": -0.5}, "Ga 4s": {"electrons_per_atom": 1.0, "centre_eV": -6.68, "lower_mark_eV": -8.5, "upper_mark_eV": -3.4}, "Ga 4p": {"electrons_per_atom": 2.2, "centre_eV": -2.26, "lower_mark_eV": -6.4, "upper_mark_eV": -0.6}}, "states_at_the_fermi_level_per_eV_per_atom": 0.46, "mean_states_per_eV_per_atom_in_ranges_from_the_fermi_level": {"−1.5 to 0 eV": 0.73, "−0.3 to 0 eV": 0.47, "0 to 0.3 eV": 0.46, "0 to 1.5 eV": 0.46}, "shares_at_the_fermi_level_percent": {"La 5d": 63, "Ga 4p": 21, "In 5p": 7, "La 4f": 4, "Ga 4s": 1, "the rest": 2}, "states_at_the_fermi_level_per_eV_per_atom_of_its_element": {"La 5d": 0.87, "La 4f": 0.061, "In 5s": 0.01, "In 5p": 0.19, "Ga 4s": 0.009, "Ga 4p": 0.2}}, "structure": {"cell": {"a": 8.832, "b": 9.037, "c": 15.28}, "sites": [["La", "8f", 0.25, 0.25, 0.25], ["La", "8h", 0, 0.2485, 0], ["In", "8i", 0, 0, 0.3337], ["Ga", "8i", 0, 0, 0.1614], ["Ga", "16n", 0.2423, 0, 0.0806]], "relaxed_in": "r²SCAN", "starting_structure": "a calculated one from the Alexandria database"}, "ground_state": {"method": "r²SCAN", "program": "our DFT code", "energy_above_hull_meV_per_atom": 27, "magnetic_order": "none"}, "notes_on_the_results": {"notes": ["Within 1.5 eV of the Fermi level the density of states, per eV and atom and averaged over about 0.1 eV, is highest (1.27) at the upper end of that range. Within 1.5 eV of the Fermi level it is lowest (0.14) at +0.90 eV."]}, "run_times": {"this_property": ["Our DFT code, r²SCAN single point with density of states (12 atoms, 6×6×6 k-mesh, 11×11×11 k-mesh for the density of states): 58 s on 16 vCPUs (AMD EPYC)."]}}